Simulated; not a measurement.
{"formula": "Rb2ZrO3", "space_group": "Cmcm", "property": "spin–orbit splittings at the band edges", "method": {"name": "r²SCAN with spin–orbit coupling", "program": "dft", "known_error": "In our tests on 11 semiconductors with no atom heavier than tellurium, r²SCAN's split-off energies were typically 5% under the measured ones (in Carrier and Wei, arXiv:cond-mat/0403409), while its gaps are usually too narrow, and its spin splittings have had only one test against measurement (Sakano et al., arXiv:1205.3005)."}, "notes": ["The bands, and so the gap, were made self-consistent with spin–orbit coupling, with no atom moved.", "The crystal has an inversion, which with time reversal keeps every level twofold, so no band's spins are split.", "Coordinates of k are in the reciprocal axes of the conventional cell.", "The remaining notes are on the crystal's structure and ground state.", "The gap in r²SCAN is typically 20 to 30% too narrow, by our tests."], "values": {"r²SCAN_gap_without_the_coupling_eV": 4.25, "r²SCAN_gap_with_the_coupling_eV": 4.25, "valence_top_at": "zone-boundary point k = (1, 0, 0)", "conduction_bottom_at": "Γ", "valence_spin_splitting_meV": 0, "valence_spin_splitting_coefficient_α_eV_Å": 0, "conduction_spin_splitting_meV": 0, "conduction_spin_splitting_coefficient_α_eV_Å": 0}, "structure": {"cell": {"a": 10.765, "b": 7.401, "c": 5.895}, "sites": [["Rb", "8g", 0.1629, 0.1425, 0.25], ["Zr", "4c", 0, 0.5876, 0.25], ["O", "4c", 0, 0.8456, 0.25], ["O", "8e", 0.3754, 0, 0]], "relaxed_in": "r²SCAN", "starting_structure": "a calculated one from the Open Quantum Materials Database"}, "ground_state": {"method": "r²SCAN", "program": "dft", "energy_above_hull_meV_per_atom": 0, "magnetic_order": "none"}, "notes_on_the_results": {"notes": ["Without the coupling, neither edge is a threefold level that lies clear of the other bands, so no split-off energy is given."]}, "run_times": {"this_property": ["r²SCAN+SOC single point with band energies (12 atoms, 36 k-points, with a search for the band edges over many further k-points): 11 s on 16 vCPUs (AMD EPYC)."]}}